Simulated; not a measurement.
{"formula": "CaY4Mg5", "space_group": "P4/mmm", "property": "electric field gradients and quadrupole couplings", "method": {"name": "r²SCAN", "program": "dft", "known_error": "In our tests on 74 crystals, none a known magnet or with a U, 83 quadrupole couplings lay typically 10% from the measured ones, but small ones can be far off, and in four salts with nearly degenerate d orbitals Fe's Mössbauer splittings were mostly 1.6 to 3 times too large."}, "notes": ["The gradients are for atoms at rest. Vzz is the tensor's principal value of largest size. A coupling is the size of eQVzz/h, for the isotope's tabulated quadrupole moment Q (Stone, IAEA, INDC(NDS)-0833, 2021). A site's number counts its element's sites in the structure's order.", "The gradients are those of the magnetic state, whose order, uneven filling of the orbitals or slight distortion can give a site a gradient or an asymmetry that the structure's symmetry forbids. Where it makes a site's atoms differ, the largest is given. An NQR line leaves out the hyperfine field of that order, which would split it."], "caution": "Some of these results are doubtful; see the notes after them.", "values": {"sites": {"Ca": {"Vzz_1e21_V_per_m2": -1.19, "asymmetry": 0.0, "isotope": "43Ca", "quadrupole_coupling_size_MHz": 1.17, "highest_NQR_line_MHz": 0.251}, "Y1": {"Vzz_1e21_V_per_m2": 1.69, "asymmetry": 0.0}, "Y2": {"Vzz_1e21_V_per_m2": null}, "Mg1": {"Vzz_1e21_V_per_m2": -0.03}, "Mg2": {"Vzz_1e21_V_per_m2": -0.13, "asymmetry": 0.0, "Vzz_axis": "along c", "isotope": "25Mg", "quadrupole_coupling_size_MHz": 0.614, "highest_NQR_line_MHz": 0.184}, "Mg3": {"Vzz_1e21_V_per_m2": 0.13, "asymmetry": 0.0, "Vzz_axis": "along c", "isotope": "25Mg", "quadrupole_coupling_size_MHz": 0.606, "highest_NQR_line_MHz": 0.182}}}, "structure": {"cell": {"a": 3.831, "c": 19.356}, "sites": [["Ca", "1a", 0, 0, 0], ["Y", "2g", 0, 0, 0.2065], ["Y", "2g", 0, 0, 0.4018], ["Mg", "1d", 0.5, 0.5, 0.5], ["Mg", "2h", 0.5, 0.5, 0.1084], ["Mg", "2h", 0.5, 0.5, 0.3038]], "relaxed_in": "r²SCAN", "starting_structure": "a calculated one from the Alexandria database"}, "ground_state": {"method": "r²SCAN", "program": "dft", "energy_above_hull_meV_per_atom": 2, "magnetic_order": "ferrimagnetic", "kind_of_order_is_decided_in_this_method": false}, "notes_on_the_results": {"notes": ["In 10²¹ V/m², Vzz comes out as +0.2 (asymmetry 0.00) at Y2. That isn't given as a value, since it changes much with the k-points.", "At Ca and Y1, a coarser mesh of k-points may change the gradient by up to a quarter, or by 0.04 × 10²¹ V/m² where it is small.", "At Mg1 the asymmetry comes out as 0.00, with Vzz along c, and 25Mg's coupling and highest NQR line as 0.137 and 0.041 MHz. Only Vzz is given as a value, and it shows only that the gradient is near zero, since in a metal so small a one may be mostly the k-mesh's noise.", "The remaining notes are on the crystal's structure and ground state.", "The magnetic order is undecided, since a rougher run with opposed spins, which are slight within the atomic spheres, ended near or below parallel spins and wasn't followed up. DFT often gives a metal weak moments that the real one lacks, so this one's may not be real."]}, "run_times": {"this_property": ["r²SCAN single point with electric field gradients, 2 runs (10 atoms, spin-polarised): 34 s (676 k-points) and 64 s (1,350 k-points) on 16 vCPUs (AMD EPYC)."]}}